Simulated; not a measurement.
{"formula": "NbRh5Pt6", "space_group": "Immm", "property": "orbital make-up of the electronic states", "method": {"name": "r²SCAN, with Löwdin's projections of the states", "program": "our DFT code", "known_error": "In our tests on 61 crystals, our DFT code and VASP agreed within 0.05 eV on a centre and 1 point on a share nine times in ten, but another choice of orbitals often changes a share by 10 to 60% of itself, and typically moves a centre by 0.1 eV, or by 0.3 for an early metal's d and 0.7 for a metal's p."}, "notes": ["Our DFT code projects the states on free atoms' orbitals, made orthogonal by Löwdin's method, and our own script averages over energy, so counts and shares are approximate.", "A shell's centre is the mean energy of the middle 80% of its filled states, over all its element's atoms, and its marks are the means around their 10% and 90% points. Its count includes its share of the bonds, so a formally empty shell has one too.", "Energies are from the Fermi level, and states are counted down to −12 eV, or −17 for Nb 4d. A shell may have gaps between its marks, so its centre is a mean and needn't be a level. Weight in a distant band can pull a mark far out, and the centre too.", "Densities of states are of both spins, and are converged to about 5%, except beside narrow peaks and in dips. Those at the Fermi level are averaged over about 0.1 eV, so beside a steep edge they take in its tail.", "The rest of the states lies in shells that aren't named, such as most elements' outer s, or in no orbital, as between the atoms. Most metals' empty p shells aren't projected on, so their neighbours' counts and shares take in part of that weight.", "These states are calculated without spin–orbit coupling, which would split Pt 5d."], "values": {"filled_shells": {"Nb 4d": {"electrons_per_atom": 4.0, "centre_eV": -3.67, "lower_mark_eV": -6.4, "upper_mark_eV": -0.9}, "Rh 4d": {"electrons_per_atom": 8.2, "centre_eV": -2.66, "lower_mark_eV": -5.6, "upper_mark_eV": -0.5}, "Pt 5d": {"electrons_per_atom": 8.8, "centre_eV": -3.9, "lower_mark_eV": -6.1, "upper_mark_eV": -1.1}}, "states_at_the_fermi_level_per_eV_per_atom": 1.23, "mean_states_per_eV_per_atom_in_ranges_from_the_fermi_level": {"−1.5 to 0 eV": 1.17, "−0.3 to 0 eV": 1.26, "0 to 0.3 eV": 1.19, "0 to 1.5 eV": 0.71}, "shares_at_the_fermi_level_percent": {"Rh 4d": 53, "Pt 5d": 39, "Nb 4d": 3, "the rest": 5}, "states_at_the_fermi_level_per_eV_per_atom_of_its_element": {"Nb 4d": 0.42, "Rh 4d": 1.56, "Pt 5d": 0.97}}, "structure": {"cell": {"a": 3.88, "b": 7.848, "c": 11.639}, "sites": [["Nb", "2a", 0, 0, 0], ["Rh", "2d", 0.5, 0, 0.5], ["Rh", "4i", 0, 0, 0.3391], ["Rh", "4j", 0.5, 0, 0.1621], ["Pt", "4h", 0, 0.2531, 0.5], ["Pt", "8l", 0, 0.2487, 0.1677]], "relaxed_in": "r²SCAN", "starting_structure": "a calculated one from the Alexandria database"}, "ground_state": {"method": "r²SCAN", "program": "our DFT code", "energy_above_hull_meV_per_atom": 50, "magnetic_order": "none"}, "notes_on_the_results": {"notes": ["Within 1.5 eV of the Fermi level the density of states, per eV and atom and averaged over about 0.1 eV, is highest (1.31) at −0.30 eV. Within 1.5 eV of the Fermi level it is lowest (0.36) at +1.40 eV."]}, "run_times": {"this_property": ["Our DFT code, r²SCAN single point with density of states (12 atoms, 10×10×10 k-mesh, 19×19×19 k-mesh for the density of states): 5.1 min on 16 vCPUs (Intel Xeon)."]}}